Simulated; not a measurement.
{"formula": "TiAu2Zn", "space_group": "P4/mmm", "property": "relaxed structure and formation energy", "method": {"name": "r²SCAN", "program": "our DFT code", "known_error": "On alloys and other crystals with few anions or none in our tests, it missed measured formation enthalpies by 0.05 eV per atom and volumes by 1.5% on average. Its competing phases and elements may have used any of our builds. Put on one zero, their energies agreed within 0.13 meV per atom in nine of ten, but about one magnetic run in fifty ended in another state."}, "notes": ["A learned potential took the relaxation's first steps, and DFT finished it. No distortion of lower symmetry was looked for, except any that an order of spins or orbitals brings, so the crystal may be unstable against one.", "The values with spin–orbit coupling rest on a further run, with no atom moved and the spins started along c. All the others leave it out. In our tests on six compounds, our DFT code and VASP differed by 0.01 eV per atom on average in the coupling's effect on the formation energy.", "The hull is built from a list of measured and predicted phases of these elements, in the same method. Most of those were relaxed by a learned potential and then loosely by DFT, which in a few left the potential's cell as it was.", "In our tests the cohesive energies of 22 transition metals missed by 0.4 eV per atom on average, and a compound carries its elements' errors in proportion.", "The states at the Fermi level are averaged over about 0.1 eV.", "The formation energy is relative to ω-Ti (lower in r²SCAN than its usual form), fcc Au and hcp Zn.", "r²SCAN can give a metal moments that are too large, or that the real one lacks, and can choose the wrong order."], "structure": {"cell": {"a": 3.039, "c": 7.058}, "sites": [["Ti", "1a", 0, 0, 0], ["Au", "2h", 0.5, 0.5, 0.2606], ["Zn", "1b", 0, 0, 0.5]], "relaxed_in": "r²SCAN", "before_relaxation": {"source": "a calculated one from the Open Quantum Materials Database", "space_group": "P4/mmm", "cell": {"a": 3.068, "c": 7.108}, "sites": [["Ti", "1a", 0, 0, 0], ["Au", "2h", 0.5, 0.5, 0.2555], ["Zn", "1b", 0, 0, 0.5]]}}, "values": {"formation_energy_eV_per_atom": -0.379, "energy_above_hull_meV_per_atom": 16, "cohesive_energy_eV_per_atom": 3.63, "band_gap_eV": 0.0, "states_at_fermi_level_per_eV_per_atom": 0.5, "unenhanced_sommerfeld_coefficient_mJ_per_K2_per_mol_of_atoms": 1.19, "density_g_per_cm3": 12.92, "volume_Å3_per_atom": 16.3, "magnetic_order": "ferromagnetic", "kind_of_order_is_decided_in_this_method": true, "net_moment_μB_per_formula_unit": 1.09, "formation_energy_with_spin_orbit_eV_per_atom": -0.4, "band_gap_with_spin_orbit_eV": 0.0, "states_at_fermi_level_with_spin_orbit_per_eV_per_atom": 0.51, "dimensions_of_bonding": 3, "is_polar": false, "nearest_neighbours_Å": {"Au–Zn": 2.73, "Ti–Au": 2.83}, "neighbours": {"Ti": "8 Au at 2.83 Å and 4 Ti at 3.04 Å [cuboctahedron]", "Au": "4 Zn at 2.73 Å, 4 Ti at 2.83 Å and 4 Au at 3.04 Å", "Zn": "8 Au at 2.73 Å and 4 Zn at 3.04 Å [distorted cuboctahedron]"}, "shortest_distances_of_other_pairs_Å": {"Ti–Zn": 3.53}, "lowest_mixture_of_other_formulas": [{"formula": "TiAu2", "space_group": "Cmcm", "share_of_atoms": 0.562, "formation_energy_eV_per_atom": -0.489, "structure_is_from": "our own calculations"}, {"formula": "AuZn3", "space_group": "Pm-3n", "share_of_atoms": 0.25, "formation_energy_eV_per_atom": -0.18, "structure_is_from": "the Materials Project"}, {"formula": "TiAuZn", "space_group": "P6_3/mmc", "share_of_atoms": 0.188, "formation_energy_eV_per_atom": -0.401, "structure_is_by_analogy": true}], "energy_above_that_mixture_meV_per_atom": 16}, "notes_on_the_results": {"notes": ["Another structure of this formula, one from the Materials Project in space group Fm-3m, lies 1 meV per atom above the crystal, which counts as a tie, and has nearly the same volume."]}, "run_times": {"relaxation_and_ground_state": ["The learned potential PET-MAD, first guess at the structure, which DFT may not use (4 atoms): 10 s on 4 vCPUs (AMD EPYC).", "Our DFT code, r²SCAN single point, 9 runs: from 5 s (4 atoms, 486 k-points, light settings) to 38 s (8 atoms, 256 k-points, spin-polarised, light settings) on 4 vCPUs (Intel Xeon), summing to 2.2 min.", "Our DFT code, r²SCAN single point, 4 runs (spin-polarised): from 14 s (16 atoms, 128 k-points, light settings) to 1.9 min (16 atoms, 864 k-points) on 16 vCPUs (Intel Xeon), summing to 2.9 min.", "Our DFT code, r²SCAN relaxation (4 atoms, 588 k-points, spin-polarised, 6 steps): 14 s on 4 vCPUs (Intel Xeon).", "Our DFT code, r²SCAN relaxation, 4 runs (spin-polarised): from 18 s (8 atoms, 1,728 k-points, 5 steps) to 51 s (16 atoms, 144 k-points, 6 steps) on 16 vCPUs, summing to 2.1 min.", "Our DFT code, r²SCAN single point with band energies (4 atoms, 3,456 k-points, bands at 288 k-points, spin-polarised): 18 s on 16 vCPUs (Intel Xeon).", "Our DFT code, r²SCAN single point with density of states (4 atoms, 2,250 k-points, spin-polarised): 31 s on 4 vCPUs (Intel Xeon).", "Our DFT code, r²SCAN+SOC single point with density of states (4 atoms, 2,250 k-points): 21 s on 16 vCPUs (Intel Xeon).", "Together these used 1.7 vCPU-hours."]}}